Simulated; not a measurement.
{"formula": "Ba8AuZn2", "space_group": "C2/m", "property": "relaxed structure and formation energy", "method": {"name": "r²SCAN", "program": "dft", "known_error": "On alloys and other crystals with few anions or none in our tests, it missed measured formation enthalpies by 0.05 eV per atom and volumes by 1.5% on average. Its competing phases and elements may have used any of our builds. Put on one zero, their energies agreed within 0.13 meV per atom in nine of ten, but about one magnetic run in fifty ended in another state."}, "notes": ["A learned potential took the relaxation's first steps, and DFT finished it. No distortion of lower symmetry was looked for, except any that an order of spins or orbitals brings, so the crystal may be unstable against one.", "The values with spin–orbit coupling rest on a further run, with no atom moved and the spins started along c. All the others leave it out.", "The hull is built from a list of measured and predicted phases of these elements, in the same method. Most of those were relaxed by a learned potential and then loosely by DFT, which in a few left the potential's cell as it was.", "In our tests the cohesive energies of 22 transition metals missed by 0.4 eV per atom on average, and a compound carries its elements' errors in proportion.", "The states at the Fermi level are averaged over about 0.1 eV.", "A label such as Ba1 counts that element's sites, in the structure's order.", "The formation energy is relative to bcc Ba, fcc Au and hcp Zn.", "Our list of phases has no other structure of this formula, so none was compared.", "r²SCAN can give a metal moments that are too large, or that the real one lacks, and can choose the wrong order."], "caution": "Some of these results are doubtful; see the notes after them.", "structure": {"cell": {"a": 21.247, "b": 5.84, "c": 7.992, "beta": 102.15}, "sites": [["Ba", "4i", 0.0887, 0, 0.4141], ["Ba", "4i", 0.1619, 0, 0.9685], ["Ba", "4i", 0.2854, 0, 0.668], ["Ba", "4i", 0.4591, 0, 0.1944], ["Au", "2a", 0, 0, 0], ["Zn", "4i", 0.3058, 0, 0.2634]], "relaxed_in": "r²SCAN", "before_relaxation": {"source": "a calculated one from the Alexandria database", "space_group": "C2/m", "cell": {"a": 21.283, "b": 5.872, "c": 8.113, "beta": 104.61}, "sites": [["Ba", "4i", 0.0908, 0, 0.4263], ["Ba", "4i", 0.1637, 0, 0.9708], ["Ba", "4i", 0.2891, 0, 0.674], ["Ba", "4i", 0.4633, 0, 0.1965], ["Au", "2a", 0, 0, 0], ["Zn", "4i", 0.3112, 0, 0.2749]]}}, "values": {"formation_energy_eV_per_atom": -0.18, "energy_above_hull_meV_per_atom": 60, "cohesive_energy_eV_per_atom": 2.24, "band_gap_eV": 0.0, "states_at_fermi_level_per_eV_per_atom": 1.02, "unenhanced_sommerfeld_coefficient_mJ_per_K2_per_mol_of_atoms": 2.41, "density_g_per_cm3": 4.89, "volume_Å3_per_atom": 44.06, "magnetic_order": "ferromagnetic", "kind_of_order_is_decided_in_this_method": false, "net_moment_μB_per_formula_unit": 0.59, "formation_energy_with_spin_orbit_eV_per_atom": -0.18, "band_gap_with_spin_orbit_eV": 0.0, "dimensions_of_bonding": 3, "is_polar": false, "nearest_neighbours_Å": {"Ba–Zn": 3.35, "Ba–Au": 3.45}, "neighbours": {"Ba1": "1 Au at 3.45 Å, 8 Ba at 4.11 to 4.38 Å and 2 Zn at 4.21 Å", "Ba2": "3 Zn (1 at 3.44 and 2 at 3.60 Å), 1 Au at 3.50 Å and 7 Ba at 3.91 to 4.38 Å", "Ba3": "3 Zn (1 at 3.35 and 2 at 3.61 Å) and 8 Ba at 3.91 to 4.24 Å", "Ba4": "1 Zn at 3.42 Å, 2 Au at 3.50 Å and 5 Ba (1 at 3.86, 2 at 3.93 and 2 at 4.14 Å)", "Au": "8 Ba (2 at 3.45 and 6 at 3.50 Å) [cube]", "Zn": "9 Ba (7 at 3.35 to 3.61 and 2 at 4.21 Å)"}, "lowest_mixture_of_other_formulas": [{"formula": "Ba2Zn", "space_group": "I4/mmm", "share_of_atoms": 0.545, "formation_energy_eV_per_atom": -0.149, "structure_is_from": "the Materials Project"}, {"formula": "Ba3Au", "space_group": "P6_322", "share_of_atoms": 0.364, "formation_energy_eV_per_atom": -0.436, "structure_is_from": "our own calculations"}, {"formula": "Ba", "share_of_atoms": 0.091}], "energy_above_that_mixture_meV_per_atom": 60}, "notes_on_the_results": {"notes": ["The magnetic order is undecided, since no order with opposed spins was tried.", "Its states at the Fermi level have no value with spin–orbit coupling, since the ground state and the further runs with it and without it don't all have the same net moment, which may or may not be the coupling's doing."]}, "run_times": {"relaxation_and_ground_state": ["The learned potential PET-MAD, first guess at the structure, which DFT may not use (11 atoms): 11 s on 4 vCPUs (Intel Xeon).", "r²SCAN single point, 2 runs (11 atoms): 15 s (72 k-points, light settings) and 46 s (24 k-points, spin-polarised) on 4 vCPUs (Intel Xeon).", "r²SCAN single point, 2 runs (11 atoms, 72 k-points, spin-polarised, light settings): 19 to 25 s each on 16 vCPUs (Intel Xeon).", "r²SCAN relaxation, 4 runs (11 atoms): from 17 s (100 k-points, 6 steps) to 2.9 min (100 k-points, spin-polarised, 7 steps) on 16 vCPUs, summing to 4.3 min.", "r²SCAN single point with band energies (11 atoms, 200 k-points, bands at 156 k-points, spin-polarised): 56 s on 16 vCPUs (AMD EPYC).", "r²SCAN single point with density of states (11 atoms, 48 k-points, 384-point k-mesh for the density of states, spin-polarised): 63 s on 16 vCPUs (Intel Xeon).", "r²SCAN+SOC single point with density of states (11 atoms, 48 k-points, 384-point k-mesh for the density of states): 5.0 min on 16 vCPUs (Intel Xeon).", "Together these used 3.3 vCPU-hours."]}}